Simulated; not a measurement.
{"formula": "SrAs2O6", "space_group": "P-31m", "property": "point defect", "of": {"defect": "O vacancy"}, "method": {"name": "r²SCAN supercell at one k-point, searched from several starting structures in PBEsol, corrected for its size, and set against HSE06's band edges", "program": "VASP 6.6.1, with our DFT code for the band edges and the permittivity, and pydefect 0.10.1 for the correction", "known_error": "Seven anion vacancies' levels were 0.6 eV from measured ones on average; formation energies were 0.5 eV off for Schottky and Frenkel pairs, nearly all in halides, and a like calculation of neutral oxygen vacancies was 0.8 eV off."}, "notes": ["Charges from +2 to −2 were calculated, in a supercell of 72 atoms whose images lie 9.7 Å apart. There, at one mean-value k-point, away from Γ, VASP relaxed 13 defect structures with PBEsol, and then, with r²SCAN, the best at each charge that the defect held. A relaxation stops, often at its first step in the second functional, once it is predicted to gain under 4 meV more in the first or 8 meV in the second, and that gain is counted. One that runs out of steps may have up to 50 meV left. The size correction (after Kumagai and Oba) uses a static permittivity of 6.9 to 11.0 by axis.", "The remaining notes are on the crystal's structure and ground state.", "The gap in r²SCAN is typically 20 to 30% too narrow, by our tests."], "caution": "Some of these results are doubtful; see the notes after them.", "values": {"host_band_gap_eV": 5.59, "stable_charges": [2, 1, 0, -1, -2], "transition_levels": [{"charges": "+2/+1", "above_valence_band_eV": 3.05, "below_conduction_band_eV": 2.54}, {"charges": "+1/0", "above_valence_band_eV": 3.1, "below_conduction_band_eV": 2.5}, {"charges": "0/-1", "above_valence_band_eV": 4.45, "below_conduction_band_eV": 1.14}, {"charges": "-1/-2", "above_valence_band_eV": 4.77, "below_conduction_band_eV": 0.82}], "formation_energy_with_fermi_level_at_valence_band_top_eV": {"+2": -3.69, "+1": -0.64, "0": 2.46, "-1": 6.91, "-2": 11.68}, "formation_energy_with_fermi_level_in_mid_gap_eV": 1.9, "growth_for_these_energies": {"favours_the_defect": "most", "chemical_potentials_from_elements_at_0_K_eV": {"O": -1.69}, "in_equilibrium_with": ["solid As₂O₃ from the Materials Project", "solid Sr₃(AsO₄)₂ from the Materials Project"]}, "opposite_growth": {"chemical_potentials_from_elements_at_0_K_eV": {"O": -1.1}, "in_equilibrium_with": ["O₂ gas at 1000 K and 1 bar"], "adds_to_formation_energy_eV": 0.59}, "unpaired_electrons": {"+2": 0, "+1": 1, "0": 0, "-1": 1, "-2": 0}, "capture_of_a_carrier": {"charge_before": 1, "captures": "hole", "zero_phonon_line_eV": 3.05, "relaxation_energy_eV": 1.92, "mean_phonon_energy_meV": 50, "huang_rhys_factor": 38.4, "classical_barrier_to_nonradiative_capture_eV": 0.17, "emission_peak_if_radiative_eV": 1.14, "emission_width_at_300_K_eV": 0.84}}, "structure": {"cell": {"a": 4.871, "c": 5.461}, "sites": [["Sr", "1a", 0, 0, 0], ["As", "2d", "1/3", "2/3", 0.5], ["O", "6k", 0.3829, 0, 0.31]], "relaxed_in": "r²SCAN", "starting_structure": "a calculated one from the Materials Project"}, "ground_state": {"method": "r²SCAN", "program": "our DFT code", "energy_above_hull_meV_per_atom": 0, "magnetic_order": "none"}, "notes_on_the_results": {"notes": ["Aligned by the mean electrostatic potential, HSE06's valence-band top lies 0.84 eV below r²SCAN's, and its conduction-band bottom 0.38 eV above r²SCAN's, whose gap is 4.37 eV with the supercell's settings. Unless it is said below, a deep level stays put while those edges move, so its depth changes by that edge's shift.", "At a charge of +2, its 2 nearest As (at first 1.84 Å away) move about 0.25 Å outwards. At a charge of +1, with one unpaired electron and 81% of the atoms' spin on one As and three O, its 2 nearest As (at first 1.84 Å away) move by up to 0.3 Å outwards. At a charge of 0, its 2 nearest As (at first 1.84 Å away) move about 0.05 Å inwards. At a charge of −1, with one unpaired electron and 85% of the atoms' spin on two As and five O, its 2 nearest As (at first 1.84 Å away) move about 0.05 Å inwards. At a charge of −2, its 2 nearest As (at first 1.84 Å away) move by under 0.05 Å on average.", "At a charge of +1 the defect can capture a hole from the valence-band top, which frees 3.05 eV. The atoms then move, by 3.9 amu^½ Å in mass-weighted distance, and give 1.92 eV to phonons, so the emission peaks at 1.14 eV. Of that relaxation, 0.39 eV is the correction for the cell's size, mostly for the ions' polarisation beyond it. The motion and its forces are only those within the cell. By the forces that set off that motion, the phonons' mean energy is 50 meV, and so the Huang–Rhys factor is 38. That makes the band 0.73 eV wide at half its height in the cold, and 0.84 eV at 300 K. The two states' parabolas cross 0.17 eV up, which is the classical barrier to capture without light. Any error in HSE06's gap passes into these energies. Stiff modes rule the phonons' mean energy, so the Huang–Rhys factor is a lower bound. The hole is taken from its band's edge, though by this method it first traps itself in this crystal, by 0.89 eV, which would lower the zero-phonon line by as much. In our tests in GaN, this method's emission peaks were 0.15 to 0.9 eV too low.", "O₂ is taken as no richer than at 1000 K and 1 bar, and all else is at 0 K. With the Fermi level less than 1.85 eV above the valence-band top its energy is below zero, so it would form until it had pushed the Fermi level back.", "The charge +1 is stable by only 0.02 eV, which is within this method's error, so it may not be stable at all. HSE06 often makes so wide a gap too narrow, by a few tenths of an eV or, in the widest, by over 2 eV, so levels may lie further from one edge or both than is given, and one just inside the true gap may be missed. The edges' error also passes into the formation energies of charged states, and of those with a shallow or localised carrier.", "Another form of this crystal is 1 meV per atom lower, so this one may be unstable to a distortion that this supercell can't hold."]}, "run_times": {"this_property": ["Our DFT code, r²SCAN single point (9 atoms, 96 k-points): 3 s on 4 vCPUs (AMD EPYC 9R45).", "Our DFT code, HSE06 single point with band energies (9 atoms, 4×4×4 k-mesh, bands at 5 k-points): 32 s on 16 vCPUs (Intel Xeon).", "Our DFT code, r²SCAN single point with band energies (9 atoms, 6×6×6 k-mesh, bands at 4 k-points): 6 s on 4 vCPUs (Intel Xeon).", "Our DFT code, r²SCAN DFPT Γ-point phonons, permittivity and Born charges with their ground state (9 atoms, 96 k-points, further k-points of its own for the field's response): 12 s on 16 vCPUs (AMD EPYC).", "pydefect, finite-size charge corrections, 16 runs: 2 to 4 s each on 4 vCPUs, summing to 46 s.", "Its runs, timed or not, include those on the perfect crystal, and any on an element, but not those behind its hull of competing phases."]}}